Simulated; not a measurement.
{"property": "core-level binding energies and their shifts (XPS)", "surface": "bare Ir(111)", "species": "Co(CO)3(NO) (tricarbonyl(nitrosyl)cobalt), after a reaction on the surface. It is split into C2CoNO3 (bonded to the surface's Ir) and CO (bonded to the surface's Ir). Within the adsorbate 1 Co–C bond opened.", "structure_from": "r²SCAN+rVV10 in our DFT code relaxed it, after a search with a learned potential. That search was for the whole adsorbate and met this product on the way, so other products may lie lower, and the barrier to it wasn't calculated. In that functional it lies at -3.99 eV from the clean slab and the free adsorbate.", "series": ["Core levels of the products of the adsorption of compounds of Co on bare Ir(111), changing the ligands", "Core levels of the products of the adsorption of Co(CO)3(NO) on the close-packed faces of bare metals, changing the metal"], "slab": "The slab was cut from the bulk crystal, with 4 atomic layers. The lowest 2 are held at the bulk's places. Here its cell has 64 Ir, Co, 3 C, 4 O and N in all, on 1.02 nm², which makes 0.98 of the added species per nm².", "definition": "A binding energy is the energy that takes one electron out of that atom's core shell, with the other electrons relaxed and the nuclei held, as in the main line of an X-ray photoelectron spectrum (XPS). It counts from the Fermi level. For a shift from a gas, the clean face's work function is added. A shift is this line less the other, so that a positive one is a higher binding energy. Its initial-state part is the change in the depth of the shell's Kohn–Sham level without a hole, and its final-state part is the rest, which is negative where the hole is better screened. Satellites, multiplets and vibrations are left out.", "method": "Plane-wave PAW DFT in VASP 6.6.1, in r²SCAN, RPBE and PBEsol, all on that one structure, with a cutoff of 450 eV, real-space projectors, Gaussian smearing of 0.15 eV, a shifted 3×3 mesh, and the Coulomb kernel cut off across the vacuum. The PAW files are Ir, Co, C, O and N_GW. Each energy is the difference of two self-consistent total energies, with and without the hole (ΔSCF). The hole is spherical and has no spin, and the rest of the core is frozen. The runs have no spin. The electron goes to the Fermi level. Our own classical correction, for a charge and its mirror image with the calculated dipole, takes out the repulsion of the hole's periodic images. Charges are Bader's, from critic2, and count the hole's own. They're only a rough guide to a shift, since a hole makes its atom's basin swell, and the border between two atoms of one element moves easily. So a species' gain of Bader electrons overstates what the hole draws from the slab, most of all where its atom is bonded to the surface. A bond here is a distance within about 0.4 Å of the sum of two covalent radii.", "scale": "The calculation gives only differences, so each functional is made to match one measured line of each element, which no shift depends on: Co 2p3/2 at 778.06 eV from the Fermi level in CoTe₂ (as given by Shelke et al., 2025); N 1s at 405.52 eV in NH3 gas (as given by Jana and Herbert, 2023); C 1s at 290.84 eV in CH4 gas (as given by Wang and Chong, 2025); O 1s at 539.9 eV in H2O gas (as given by Ozaki et al., 2016); Ir 4f7/2 at 60.8 eV from the Fermi level in iridium (as given by the X-Ray Data Booklet).", "known_errors": "Our lab check was on faces of metals, clean and with atoms or small molecules. r²SCAN missed 19 measured shifts of the substrate's own top atoms by 0.07 eV on average, or 20% of their mean size (RPBE by 0.06 eV and PBEsol by 0.06 eV), and by 0.1 at most, and had the right sign in 15 of the 15 of 0.2 eV or more. It missed 34 binding energies by 0.20 eV on average, or 0.05% (RPBE by 0.26 eV and PBEsol by 0.27 eV), and by 0.7 at most. In a change of those from one species or surface to another it missed by 0.29 eV, or 23% of the changes' mean size. That met our own marks. It had no case like this one, with such a species on this sort of substrate, so these values' errors may be larger. A transition metal's own line in a compound is less sure: r²SCAN missed 6 measured shifts of Ti, Cr, Fe and Co between gases by 0.45 eV on average, or 18% (HSE06 by 0.30 eV). The scale of Co is set in a metallic crystal, and carries over to other materials less well. On such scales r²SCAN's binding energies of gases were off from measurements by -0.1 to +0.1 eV for Sn, -1.2 to -0.3 eV for Ti, -1.1 to -0.3 eV for Cr, +0.3 to +0.4 eV for Fe and +0.2 to +0.9 eV for Co (at most 0.3%), and no other element was tested. A distance between such a line and another element's has that error too, and shifts between like compounds should be surer. On the molecules by which we chose the PAW files, r²SCAN's shifts differed on average from those of all-electron PySCF, whose whole core relaxes, by 0.04 eV for Co (5%; 2 molecules; 0.17 eV in the final-state part alone), 0.04 eV for N (1%; 8 molecules; 0.02 eV in the final-state part alone), 0.05 eV for C (1%; 10 molecules; 0.03 eV in the final-state part alone) and 0.03 eV for O (2%; 8 molecules; 0.05 eV in the final-state part alone). No all-electron calculation has tested the frozen core of Ir. In tests on Al, Cu or Ru, a line moved by 0.02 eV on average and 0.07 at most with the holes twice as far apart, at the same coverage (6 holes, in PBEsol); by 0.01 eV on average and 0.02 at most with a finer k-mesh (6 holes, in PBEsol); by 0.04 eV on average and 0.14 at most with a cutoff of 600 eV and exact projectors (6 holes, in r²SCAN). At the top of a tall species the holes' distance moved one by 0.11 eV. No thicker slab of a metal was tested. No shift of a surface species from a free molecule was checked against measurements, and such a one also has the error of the face's vacuum level. The lines are for this coverage, and include the field of the species in the other cells. In three PBEsol tests outside metals, a quarter of the coverage moved a line by 0.14 to 0.37 eV, or 14 to 27% of the species' change to the vacuum level. A line also depends on its structure: bonds 0.02 Å shorter moved one molecule's Hf 4f by 0.22 eV.", "substrate": {"about": "Its own lines are of a hole in a supercell of 64 atoms of the bulk crystal, at the slab's calculated lattice. The scales' crystals have lattices of their own, so even a pure metal's line can differ a little from the one that sets its scale.", "binding_energy_eV": {"Ir 4f7/2": {"r²SCAN": 60.81, "RPBE": 60.81, "PBEsol": 60.81}}, "clean_face's_work_function_eV": {"r²SCAN": 5.56, "RPBE": 5.35, "PBEsol": 5.64}, "work_function_with_the_species_in_r²SCAN_eV": 5.85}, "lines": [{"line": "Co 2p3/2", "atom": "Co1", "which_is": "Co in C2CoNO3, bonded to 2 C and N, and to 2 Ir of the surface", "atoms_like_it_with_itself": 1, "bond_lengths_ang": {"C": [1.75, 1.91], "N": [1.75], "surface Ir": [2.46, 2.56]}, "height_over_the_clean_face's_outermost_heavy_atom_ang": 2.0, "binding_energy_eV": {"r²SCAN": 778.92, "RPBE": 778.94, "PBEsol": 778.95}, "shifts": [{"from": "free Co(CO)3(NO)'s Co bonded to N and 3 C", "eV": {"r²SCAN": -3.28, "RPBE": -3.28, "PBEsol": -3.1}, "initial-state_part_in_r²SCAN_eV": -0.46, "final-state_part_in_r²SCAN_eV": -2.82}], "in_r²SCAN": {"bader_charge_without_and_with_the_hole_e": [0.59, 0.41], "species'_gain_of_bader_electrons_with_the_hole": 0.98, "correction_for_the_hole's_images_already_included_eV": 0.0}}, {"line": "N 1s", "atom": "N2", "which_is": "N in C2CoNO3, bonded to O and Co, and to Ir of the surface", "atoms_like_it_with_itself": 1, "bond_lengths_ang": {"O": [1.18], "Co": [1.75], "surface Ir": [1.99]}, "height_over_the_clean_face's_outermost_heavy_atom_ang": 2.1, "binding_energy_eV": {"r²SCAN": 400.24, "RPBE": 400.18, "PBEsol": 400.41}, "shifts": [{"from": "free Co(CO)3(NO)'s N bonded to O and Co", "eV": {"r²SCAN": -2.71, "RPBE": -2.7, "PBEsol": -2.52}, "initial-state_part_in_r²SCAN_eV": 0.44, "final-state_part_in_r²SCAN_eV": -3.15}], "in_r²SCAN": {"bader_charge_without_and_with_the_hole_e": [0.1, -0.38], "species'_gain_of_bader_electrons_with_the_hole": 1.06, "correction_for_the_hole's_images_already_included_eV": 0.0}}, {"line": "C 1s", "atom": "C3", "which_is": "C in CO, bonded to O, and to Ir of the surface", "atoms_like_it_with_itself": 1, "bond_lengths_ang": {"O": [1.15], "surface Ir": [1.84]}, "height_over_the_clean_face's_outermost_heavy_atom_ang": 2.0, "binding_energy_eV": {"r²SCAN": 286.15, "RPBE": 285.96, "PBEsol": 286.16}, "shifts": [{"from": "free Co(CO)3(NO)'s C bonded to O and Co", "eV": {"r²SCAN": -2.16, "RPBE": -2.2, "PBEsol": -2.04}, "initial-state_part_in_r²SCAN_eV": 0.63, "final-state_part_in_r²SCAN_eV": -2.79}], "in_r²SCAN": {"bader_charge_without_and_with_the_hole_e": [1.01, 0.31], "species'_gain_of_bader_electrons_with_the_hole": 1.11, "correction_for_the_hole's_images_already_included_eV": 0.0}}, {"line": "O 1s", "atom": "O4", "which_is": "O in C2CoNO3, bonded to N", "atoms_like_it_with_itself": 1, "bond_lengths_ang": {"N": [1.18]}, "height_over_the_clean_face's_outermost_heavy_atom_ang": 3.0, "binding_energy_eV": {"r²SCAN": 531.3, "RPBE": 531.33, "PBEsol": 531.45}, "shifts": [{"from": "free Co(CO)3(NO)'s O bonded to N", "eV": {"r²SCAN": -3.39, "RPBE": -3.43, "PBEsol": -3.3}, "initial-state_part_in_r²SCAN_eV": -0.47, "final-state_part_in_r²SCAN_eV": -2.92}], "in_r²SCAN": {"bader_charge_without_and_with_the_hole_e": [-0.47, -0.46], "species'_gain_of_bader_electrons_with_the_hole": 0.98, "correction_for_the_hole's_images_already_included_eV": 0.0}}, {"line": "C 1s", "atom": "C5", "which_is": "C in C2CoNO3, bonded to O and Co, and to Ir of the surface", "atoms_like_it_with_itself": 1, "bond_lengths_ang": {"O": [1.17], "Co": [1.91], "surface Ir": [1.99]}, "height_over_the_clean_face's_outermost_heavy_atom_ang": 2.1, "binding_energy_eV": {"r²SCAN": 285.55, "RPBE": 285.46, "PBEsol": 285.66}, "shifts": [{"from": "free Co(CO)3(NO)'s C bonded to O and Co", "eV": {"r²SCAN": -2.76, "RPBE": -2.7, "PBEsol": -2.54}, "initial-state_part_in_r²SCAN_eV": 0.3, "final-state_part_in_r²SCAN_eV": -3.06}], "in_r²SCAN": {"bader_charge_without_and_with_the_hole_e": [0.87, 0.18], "species'_gain_of_bader_electrons_with_the_hole": 1.03, "correction_for_the_hole's_images_already_included_eV": 0.0}}, {"line": "O 1s", "atom": "O6", "which_is": "O in C2CoNO3, bonded to C", "atoms_like_it_with_itself": 1, "bond_lengths_ang": {"C": [1.17]}, "height_over_the_clean_face's_outermost_heavy_atom_ang": 3.0, "binding_energy_eV": {"r²SCAN": 530.95, "RPBE": 530.96, "PBEsol": 531.04}, "shifts": [{"from": "free Co(CO)3(NO)'s O bonded to C", "eV": {"r²SCAN": -3.57, "RPBE": -3.54, "PBEsol": -3.4}, "initial-state_part_in_r²SCAN_eV": -0.64, "final-state_part_in_r²SCAN_eV": -2.93}], "in_r²SCAN": {"bader_charge_without_and_with_the_hole_e": [-1.11, -0.73], "species'_gain_of_bader_electrons_with_the_hole": 0.88, "correction_for_the_hole's_images_already_included_eV": -0.01}}, {"line": "O 1s", "atom": "O7", "which_is": "O in C2CoNO3, bonded to C", "atoms_like_it_with_itself": 1, "bond_lengths_ang": {"C": [1.14]}, "height_over_the_clean_face's_outermost_heavy_atom_ang": 4.6, "doubt": "The hole draws much of an electron from the slab, although it lies over 4 Å above the surface. That state may be weak in a spectrum, whose main line would then lie higher.", "binding_energy_eV": {"r²SCAN": 532.17, "RPBE": 532.11, "PBEsol": 532.18}, "shifts": [{"from": "free Co(CO)3(NO)'s O bonded to C", "eV": {"r²SCAN": -2.35, "RPBE": -2.4, "PBEsol": -2.26}, "initial-state_part_in_r²SCAN_eV": 0.18, "final-state_part_in_r²SCAN_eV": -2.53}], "in_r²SCAN": {"bader_charge_without_and_with_the_hole_e": [-1.1, -0.71], "species'_gain_of_bader_electrons_with_the_hole": 0.93, "correction_for_the_hole's_images_already_included_eV": -0.04}}, {"line": "C 1s", "atom": "C8", "which_is": "C in C2CoNO3, bonded to O and Co", "atoms_like_it_with_itself": 1, "bond_lengths_ang": {"O": [1.14], "Co": [1.75]}, "height_over_the_clean_face's_outermost_heavy_atom_ang": 3.6, "binding_energy_eV": {"r²SCAN": 285.59, "RPBE": 285.39, "PBEsol": 285.59}, "shifts": [{"from": "free Co(CO)3(NO)'s C bonded to O and Co", "eV": {"r²SCAN": -2.72, "RPBE": -2.77, "PBEsol": -2.62}, "initial-state_part_in_r²SCAN_eV": 0.05, "final-state_part_in_r²SCAN_eV": -2.77}], "in_r²SCAN": {"bader_charge_without_and_with_the_hole_e": [1.0, 0.37], "species'_gain_of_bader_electrons_with_the_hole": 0.96, "correction_for_the_hole's_images_already_included_eV": -0.01}}, {"line": "O 1s", "atom": "O9", "which_is": "O in CO, bonded to C", "atoms_like_it_with_itself": 1, "bond_lengths_ang": {"C": [1.15]}, "height_over_the_clean_face's_outermost_heavy_atom_ang": 3.2, "binding_energy_eV": {"r²SCAN": 532.09, "RPBE": 532.05, "PBEsol": 532.12}, "shifts": [{"from": "free Co(CO)3(NO)'s O bonded to C", "eV": {"r²SCAN": -2.43, "RPBE": -2.46, "PBEsol": -2.32}, "initial-state_part_in_r²SCAN_eV": 0.05, "final-state_part_in_r²SCAN_eV": -2.48}], "in_r²SCAN": {"bader_charge_without_and_with_the_hole_e": [-1.11, -0.69], "species'_gain_of_bader_electrons_with_the_hole": 0.96, "correction_for_the_hole's_images_already_included_eV": -0.01}}, {"line": "Ir 4f7/2", "atom": "Ir10", "which_is": "surface Ir bonded to 9 Ir, and to C and Co of the species", "atoms_like_it_with_itself": 1, "bond_lengths_ang": {"Ir": "2.68 to 2.84", "species C": [1.99], "species Co": [2.56]}, "height_over_the_clean_face's_outermost_heavy_atom_ang": 0.2, "binding_energy_eV": {"r²SCAN": 60.71, "RPBE": 60.71, "PBEsol": 60.7}, "shifts": [{"from": "the substrate's own line", "eV": {"r²SCAN": -0.1, "RPBE": -0.1, "PBEsol": -0.11}, "initial-state_part_in_r²SCAN_eV": -0.28, "final-state_part_in_r²SCAN_eV": 0.18}], "in_r²SCAN": {"bader_charge_without_and_with_the_hole_e": [0.01, -0.14], "correction_for_the_hole's_images_already_included_eV": 0.0}}, {"line": "Ir 4f7/2", "atom": "Ir11", "which_is": "surface Ir bonded to 9 Ir, and to N of the species", "atoms_like_it_with_itself": 1, "bond_lengths_ang": {"Ir": "2.67 to 2.84", "species N": [1.99]}, "height_over_the_clean_face's_outermost_heavy_atom_ang": 0.2, "binding_energy_eV": {"r²SCAN": 60.86, "RPBE": 60.85, "PBEsol": 60.85}, "shifts": [{"from": "the substrate's own line", "eV": {"r²SCAN": 0.06, "RPBE": 0.05, "PBEsol": 0.04}, "initial-state_part_in_r²SCAN_eV": -0.09, "final-state_part_in_r²SCAN_eV": 0.15}], "in_r²SCAN": {"bader_charge_without_and_with_the_hole_e": [0.1, -0.05], "correction_for_the_hole's_images_already_included_eV": 0.0}}, {"line": "Ir 4f7/2", "atom": "Ir12", "which_is": "surface Ir bonded to 9 Ir, and to Co of the species", "atoms_like_it_with_itself": 1, "bond_lengths_ang": {"Ir": "2.66 to 2.79", "species Co": [2.46]}, "height_over_the_clean_face's_outermost_heavy_atom_ang": 0.0, "binding_energy_eV": {"r²SCAN": 60.35, "RPBE": 60.36, "PBEsol": 60.37}, "shifts": [{"from": "the substrate's own line", "eV": {"r²SCAN": -0.46, "RPBE": -0.45, "PBEsol": -0.44}, "initial-state_part_in_r²SCAN_eV": -0.45, "final-state_part_in_r²SCAN_eV": -0.01}], "in_r²SCAN": {"bader_charge_without_and_with_the_hole_e": [-0.15, -0.3], "correction_for_the_hole's_images_already_included_eV": 0.0}}, {"line": "Ir 4f7/2", "atom": "Ir13", "which_is": "surface Ir bonded to 9 Ir, and to C of the species", "atoms_like_it_with_itself": 1, "bond_lengths_ang": {"Ir": "2.70 to 2.84", "species C": [1.84]}, "height_over_the_clean_face's_outermost_heavy_atom_ang": 0.2, "binding_energy_eV": {"r²SCAN": 61.15, "RPBE": 61.1, "PBEsol": 61.07}, "shifts": [{"from": "the substrate's own line", "eV": {"r²SCAN": 0.34, "RPBE": 0.29, "PBEsol": 0.26}, "initial-state_part_in_r²SCAN_eV": -0.02, "final-state_part_in_r²SCAN_eV": 0.36}], "in_r²SCAN": {"bader_charge_without_and_with_the_hole_e": [0.09, -0.07], "correction_for_the_hole's_images_already_included_eV": 0.0}}], "agreement_of_the_functionals": {"shifts_whose_sign_they_agree_on": 11, "shifts_whose_sign_they_disagree_on": 0, "other_shifts_within_0.1_eV_of_zero_in_one_or_more": 2, "their_mean_span": "0.12 eV, or 6% of the shifts' mean size"}, "clean_face's_top_atoms'_binding_energies_in_r²SCAN_eV": ["Ir bonded to 9 Ir, 0.0 Å deep: 60.34", "Ir bonded to 12 Ir, 2.2 Å deep: 60.96"], "structure": {"about": "In Å, with z along the outward normal. The atoms with lines are numbered, and the rest of the species and the slab's nearest atoms follow.", "cell_ang": [[10.844, 0.0, 0.0], [-5.422, 9.391, 0.0], [0.0, 0.0, 22.0]], "atoms": ["Co1 0.00 0.00 0.00", "N2 -1.58 0.74 0.12", "C3 3.96 0.67 0.01", "O4 -2.32 1.16 0.93", "C5 -0.26 -1.89 0.11", "O6 -0.42 -2.64 0.99", "O7 1.20 0.50 2.58", "C8 0.73 0.30 1.56", "O9 4.01 0.66 1.16", "Ir10 -0.15 -1.74 -1.87", "Ir11 -1.57 0.71 -1.87", "Ir12 1.21 0.69 -2.03", "Ir13 3.90 0.67 -1.82", "Ir -0.16 1.43 -4.18", "Ir 1.19 -0.89 -4.19", "Ir 2.56 1.44 -4.21", "Ir -4.24 0.66 -2.05", "Ir -2.89 3.04 -2.05", "Ir 1.20 -4.05 -2.05", "Ir 2.54 3.03 -2.05", "Ir -1.54 -4.05 -2.05", "Ir 2.57 -1.71 -2.04", "Ir 5.26 3.04 -2.05", "Ir -0.16 3.05 -2.04", "Ir -2.86 1.44 -4.19", "Ir 5.27 -1.71 -2.05", "Ir -0.16 -3.22 -4.20", "Ir -2.91 -1.70 -2.05", "Ir -1.51 -0.89 -4.18", "Ir 3.90 -0.89 -4.20", "Ir 5.25 1.44 -4.21"]}, "run_times": ["the ground state of a slab in VASP, in PBEsol and then RPBE and then r²SCAN (73 atoms): 2,700 s on 16 vCPUs (AMD EPYC).", "a core hole of a slab in VASP, in PBEsol and then RPBE and then r²SCAN, 13 runs (73 atoms): 1,737 to 2,825 s each on 16 vCPUs (AMD EPYC, Intel Xeon)."]}